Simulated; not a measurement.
{"formula": "Hf4Ni3As8", "space_group": "P-4m2", "property": "Bader charges", "method": {"name": "r²SCAN, with Bader's analysis of the density", "program": "our DFT code", "known_error": "In our tests on over 100 crystals, our DFT code's and VASP's mean charges of an element differed by 0.01 e in the median, and by about 0.3 e at most, in perchlorates, where our DFT code's match a calculation with all the electrons."}, "notes": ["Sites are numbered by element in the order of the structure's list, and are given only where an element's atoms differ by 0.05 e or more.", "A Bader charge is not an oxidation state: in a salt it's usually smaller, and in an alloy it also counts how the atoms share the space.", "Our own script averages the atoms' charges, and gives any maximum of the density on a bond between two like atoms of a non-metal or metalloid to those atoms.", "Electrons between the atoms, as in an electride, count as an atom's unless the density has a maximum there.", "The values leave out spin–orbit coupling."], "values": {"mean_charges_e": {"Hf": 1.76, "Ni": -0.19, "As": -0.81}, "charges_of_unlike_sites_e": {"Ni1": -0.12, "Ni2": -0.12, "Ni3": -0.33, "As1": -0.66, "As2": -0.65, "As3": -0.96, "As4": -0.97}, "mean_basin_volumes_Å3": {"Hf": 13.5, "Ni": 12.0, "As": 20.1}}, "structure": {"cell": {"a": 3.806, "c": 17.314}, "sites": [["Hf", "2g", 0, 0.5, 0.1328], ["Hf", "2g", 0, 0.5, 0.6231], ["Ni", "1a", 0, 0, 0], ["Ni", "1b", 0.5, 0.5, 0], ["Ni", "1c", 0.5, 0.5, 0.5], ["As", "2e", 0, 0, 0.2549], ["As", "2f", 0.5, 0.5, 0.2552], ["As", "2g", 0, 0.5, 0.4282], ["As", "2g", 0, 0.5, 0.918]], "relaxed_in": "r²SCAN", "starting_structure": "a calculated one from the Materials Project"}, "ground_state": {"method": "r²SCAN", "program": "our DFT code", "energy_above_hull_meV_per_atom": 36, "magnetic_order": "none"}, "run_times": {"this_property": ["Our DFT code, r²SCAN single point with Bader charges (15 atoms, 324 k-points): 2.0 min on 4 vCPUs (Intel Xeon)."]}}